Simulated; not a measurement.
{"material": "amorphous Zr₀.₆Sc₀.₄O₁.₈ on InAs", "family": "amorphous insulators on silicon, germanium and other cubic channels", "design": {"channel": "InAs", "host": "Zr", "guest": "Sc", "share": 0.4, "nitrogen": 0}, "what": "one cell of amorphous Zr₀.₆Sc₀.₄O₁.₈", "formula": "Sc14Zr21O63", "method": "Quenched from the melt with the learned potential PET-MAD, which also gave the vibrations, and relaxed with its cell in r²SCAN (our DFT code). The gap with vibrations is from one snapshot, so its difference from the gap at rest is noisy. A gap is at Γ. It passes over one filled level for every 20 anions, and up to as many empty ones that are spread over fewer than ten atoms. The optical permittivity is from r²SCAN in VASP.", "check_against_measurements": {"summary": "This method failed its check, against internal photoemission from one group on 12 channels and photoemission from seven groups on silicon. Between channels, a change in the insulator's conduction edge over the channel's valence edge was 0.68 eV off (root mean square), where 0.5 was allowed and predicting no change gives 0.70. A change of insulator was 0.69 eV off for electrons, against 0.64, and 0.87 for holes, against 0.92. Without silica, both were about twice as far off as predicting no change. Against internal photoemission, the conduction edges of insulators other than silica lay 0.5 eV too low on silicon, on average, and 0.5 eV too high on germanium. Barriers for holes were 0.7 eV too high on average, and Al₂O₃'s and HfO₂'s on silicon 0.9 to 2.3 eV too high. Nine of the alloy channels weren't compared, SiGe among them. The channel's gap, which the barrier for electrons subtracts, is unchecked, as are the density, the permittivity and the bonds.", "properties": {}}, "caveats": ["By our own rule, a cell is partly crystallised if its cations' strongest Bragg peak is over half a perfect crystal's. Glassy ones have 0.15 to 0.4 of it, and some lie between.", "The hybrid's gaps of these glasses can miss those of real films by about 2 eV either way. Silica's is 9.9 eV against a measured 8.9 (Afanas'ev and Stesmans, 2000)."], "quench_ps": 14.1, "partly_crystallised": false, "density_g_cm3": 4.668, "optical_permittivity_zz": 4.374, "gap_ev": {"r2scan": 4.111, "hse06": 5.21, "dielectric_dependent_pbe0": 5.771, "dielectric_dependent_pbe0_with_vibrations": 5.663}, "cations": {"Sc": {"anions_around": 5.857, "median_bond_angstrom": 2.101}, "Zr": {"anions_around": 6.333, "median_bond_angstrom": 2.106}}, "largest_force_left_ev_angstrom": 0.022, "structure_from_learned_potential": {"lattice_angstrom": [[10.827, 0.0, 0.0], [0.0, 10.827, 0.0], [0.0, 0.0, 10.827]], "sites_fractional": [["O", 0.9734, 0.784, 0.9809], ["Sc", 0.031, 0.1156, 0.2199], ["Zr", 0.4423, 0.3266, 0.0232], ["Sc", 0.3384, 0.786, 0.3745], ["O", 0.2123, 0.1417, 0.6084], ["O", 0.6734, 0.7698, 0.6416], ["O", 0.2189, 0.9125, 0.5088], ["Sc", 0.7913, 0.2377, 0.3254], ["Sc", 0.6084, 0.3499, 0.7126], ["Zr", 0.7427, 0.9628, 0.2403], ["O", 0.8494, 0.931, 0.7973], ["O", 0.9777, 0.299, 0.9263], ["Zr", 0.2366, 0.0644, 0.9852], ["Zr", 0.5028, 0.0097, 0.9131], ["O", 0.9868, 0.8241, 0.3598], ["O", 0.9183, 0.3243, 0.4211], ["O", 0.6513, 0.5783, 0.1545], ["O", 0.2312, 0.6525, 0.45], ["Zr", 0.3653, 0.7394, 0.8445], ["O", 0.918, 0.5968, 0.4714], ["Zr", 0.5646, 0.9278, 0.6143], ["Sc", 0.8074, 0.629, 0.0585], ["O", 0.6185, 0.2897, 0.0752], ["O", 0.6982, 0.247, 0.5851], ["O", 0.2007, 0.3685, 0.676], ["Zr", 0.0743, 0.2809, 0.5398], ["O", 0.885, 0.0723, 0.351], ["O", 0.7622, 0.2975, 0.8113], ["O", 0.4824, 0.308, 0.8448], ["Zr", 0.0434, 0.796, 0.1755], ["O", 0.5005, 0.8627, 0.7893], ["O", 0.2473, 0.2461, 0.9103], ["Zr", 0.8927, 0.9559, 0.4972], ["O", 0.0018, 0.849, 0.6154], ["O", 0.6826, 0.5985, 0.4201], ["O", 0.637, 0.1113, 0.3106], ["Sc", 0.5599, 0.6382, 0.5683], ["O", 0.9394, 0.3851, 0.6387], ["O", 0.4486, 0.6587, 0.9931], ["O", 0.0926, 0.034, 0.859], ["O", 0.3608, 0.9599, 0.2991], ["Zr", 0.7885, 0.1193, 0.7321], ["O", 0.1323, 0.6141, 0.6624], ["O", 0.311, 0.4562, 0.9779], ["O", 0.1142, 0.9772, 0.1022], ["Sc", 0.7691, 0.7645, 0.7913], ["O", 0.1906, 0.3962, 0.4447], ["O", 0.3518, 0.0686, 0.8117], ["Sc", 0.5425, 0.2267, 0.4672], ["O", 0.2088, 0.8263, 0.7697], ["O", 0.6902, 0.7374, 0.9533], ["Zr", 0.2855, 0.5195, 0.5728], ["O", 0.466, 0.0677, 0.5321], ["O", 0.7393, 0.7851, 0.1875], ["O", 0.3585, 0.9081, 0.9819], ["O", 0.9678, 0.0992, 0.6146], ["O", 0.1645, 0.4629, 0.1661], ["O", 0.2171, 0.682, 0.9587], ["Sc", 0.2439, 0.327, 0.2821], ["O", 0.9342, 0.6459, 0.1934], ["O", 0.4433, 0.6831, 0.2403], ["O", 0.4139, 0.1377, 0.0514], ["O", 0.7512, 0.869, 0.4009], ["O", 0.4033, 0.6162, 0.701], ["Zr", 0.5683, 0.7454, 0.1064], ["Zr", 0.9103, 0.4419, 0.8127], ["Zr", 0.1398, 0.9702, 0.6697], ["Zr", 0.3286, 0.2436, 0.7333], ["O", 0.067, 0.5109, 0.8934], ["Sc", 0.4728, 0.0762, 0.221], ["Zr", 0.8005, 0.4541, 0.5063], ["O", 0.6628, 0.3655, 0.3747], ["Sc", 0.2937, 0.0702, 0.4395], ["O", 0.5851, 0.9531, 0.1095], ["Sc", 0.82, 0.6997, 0.3423], ["O", 0.2072, 0.7355, 0.2122], ["Sc", 0.5502, 0.512, 0.303], ["O", 0.476, 0.802, 0.5046], ["O", 0.4453, 0.5281, 0.4632], ["Zr", 0.9428, 0.9722, 0.954], ["O", 0.8864, 0.2357, 0.167], ["O", 0.6867, 0.5034, 0.6532], ["O", 0.4071, 0.4293, 0.1944], ["O", 0.8076, 0.4674, 0.9754], ["O", 0.1688, 0.2153, 0.1289], ["O", 0.6108, 0.071, 0.7708], ["Zr", 0.7909, 0.2798, 0.0107], ["O", 0.134, 0.1687, 0.3718], ["O", 0.7375, 0.0067, 0.5854], ["O", 0.3934, 0.2109, 0.3347], ["Zr", 0.3023, 0.5932, 0.1169], ["Zr", 0.1377, 0.3704, 0.0022], ["Sc", 0.0671, 0.7041, 0.5096], ["O", 0.8077, 0.1051, 0.9381], ["O", 0.8962, 0.6334, 0.7873], ["O", 0.8991, 0.9705, 0.141], ["O", 0.4492, 0.3184, 0.6057], ["Zr", 0.0792, 0.6864, 0.8293]]}, "structure_after_r2scan": {"lattice_angstrom": [[10.732, 0.097, -0.019], [0.097, 10.926, -0.047], [-0.019, -0.047, 10.779]], "sites_fractional": [["O", 0.9733, 0.7863, 0.9812], ["Sc", 0.0328, 0.1171, 0.2186], ["Zr", 0.4435, 0.3231, 0.024], ["Sc", 0.3361, 0.7858, 0.3749], ["O", 0.2054, 0.1411, 0.6107], ["O", 0.6769, 0.7735, 0.6318], ["O", 0.2146, 0.9154, 0.5065], ["Sc", 0.7891, 0.2355, 0.3261], ["Sc", 0.6062, 0.3562, 0.7142], ["Zr", 0.7463, 0.964, 0.2364], ["O", 0.8442, 0.9283, 0.7985], ["O", 0.9782, 0.3027, 0.927], ["Zr", 0.237, 0.0658, 0.9827], ["Zr", 0.506, 0.0038, 0.9156], ["O", 0.9855, 0.822, 0.3577], ["O", 0.9159, 0.3216, 0.4227], ["O", 0.6757, 0.5921, 0.1761], ["O", 0.2331, 0.6527, 0.4537], ["Zr", 0.365, 0.7418, 0.8494], ["O", 0.9163, 0.5933, 0.4587], ["Zr", 0.5602, 0.9294, 0.6162], ["Sc", 0.8273, 0.6373, 0.0429], ["O", 0.6204, 0.2944, 0.0804], ["O", 0.6924, 0.2436, 0.5907], ["O", 0.2023, 0.3674, 0.678], ["Zr", 0.0759, 0.284, 0.5397], ["O", 0.8836, 0.0688, 0.3526], ["O", 0.7623, 0.2995, 0.8106], ["O", 0.484, 0.3051, 0.8452], ["Zr", 0.0441, 0.798, 0.1759], ["O", 0.5083, 0.8564, 0.7925], ["O", 0.2489, 0.2463, 0.9082], ["Zr", 0.8855, 0.9478, 0.4952], ["O", 0.9981, 0.8429, 0.6132], ["O", 0.68, 0.5983, 0.4247], ["O", 0.6354, 0.1114, 0.3108], ["Sc", 0.5582, 0.6416, 0.5705], ["O", 0.9405, 0.3892, 0.6387], ["O", 0.4513, 0.6591, 0.9984], ["O", 0.092, 0.035, 0.8575], ["O", 0.3616, 0.9593, 0.3029], ["Zr", 0.7844, 0.1195, 0.728], ["O", 0.126, 0.6097, 0.6607], ["O", 0.314, 0.4554, 0.9786], ["O", 0.1199, 0.9789, 0.1023], ["Sc", 0.7608, 0.7669, 0.789], ["O", 0.1882, 0.3987, 0.4461], ["O", 0.3545, 0.0659, 0.8115], ["Sc", 0.539, 0.228, 0.4691], ["O", 0.2061, 0.8238, 0.7678], ["O", 0.6854, 0.7291, 0.9508], ["Zr", 0.2873, 0.5175, 0.5762], ["O", 0.46, 0.0741, 0.5393], ["O", 0.7611, 0.7942, 0.1666], ["O", 0.3567, 0.9077, 0.979], ["O", 0.9605, 0.0894, 0.6174], ["O", 0.1668, 0.4637, 0.1664], ["O", 0.2176, 0.68, 0.9581], ["Sc", 0.2423, 0.3281, 0.2823], ["O", 0.9463, 0.6433, 0.1861], ["O", 0.4481, 0.6803, 0.2433], ["O", 0.4178, 0.1351, 0.0513], ["O", 0.7462, 0.8624, 0.3902], ["O", 0.4034, 0.6173, 0.7044], ["Zr", 0.5779, 0.7412, 0.1103], ["Zr", 0.9064, 0.4432, 0.8139], ["Zr", 0.1322, 0.9684, 0.6678], ["Zr", 0.3303, 0.2391, 0.7314], ["O", 0.0647, 0.5122, 0.8956], ["Sc", 0.4713, 0.0737, 0.2232], ["Zr", 0.8014, 0.4568, 0.5055], ["O", 0.6615, 0.3648, 0.3801], ["Sc", 0.2904, 0.0706, 0.441], ["O", 0.583, 0.9478, 0.1111], ["Sc", 0.8102, 0.6896, 0.3246], ["O", 0.2106, 0.7363, 0.2131], ["Sc", 0.5517, 0.5125, 0.3069], ["O", 0.4704, 0.804, 0.5088], ["O", 0.4466, 0.529, 0.4655], ["Zr", 0.9426, 0.9735, 0.9516], ["O", 0.8864, 0.2359, 0.1686], ["O", 0.6893, 0.506, 0.6565], ["O", 0.4109, 0.4295, 0.1963], ["O", 0.8035, 0.4685, 0.9778], ["O", 0.1698, 0.2173, 0.1278], ["O", 0.609, 0.0666, 0.7728], ["Zr", 0.7928, 0.2828, 0.0104], ["O", 0.1338, 0.174, 0.3719], ["O", 0.7295, 0.0065, 0.5795], ["O", 0.3909, 0.2098, 0.3358], ["Zr", 0.3065, 0.5924, 0.1188], ["Zr", 0.1394, 0.3725, 0.0012], ["Sc", 0.0624, 0.6984, 0.5037], ["O", 0.8096, 0.1092, 0.9352], ["O", 0.8901, 0.6352, 0.8006], ["O", 0.904, 0.9793, 0.1384], ["O", 0.4456, 0.3252, 0.6056], ["Zr", 0.0787, 0.6844, 0.8277]]}, "run_times": ["r²SCAN and HSE06 on the channel's crystal in our DFT code (8 atoms): 52 s on 16 vCPUs (AMD EPYC).", "melt, quench and vibrations of the glass with PET-MAD, 6 runs (98 atoms): 1,811 to 2,428 s each on 4 vCPUs (AMD EPYC).", "r²SCAN relaxation of the glass in our DFT code, 6 runs (98 atoms): 125 to 551 s each on 16 vCPUs (AMD EPYC, Intel Xeon).", "levels of the glass in our DFT code, once with HSE06 and twice with dielectric-dependent PBE0, 6 runs (98 atoms): 196 to 336 s each on 16 vCPUs (AMD EPYC, Intel Xeon).", "melt and quench of the insulator on the channel with PET-MAD, 10 runs (254 atoms): 724 to 1,426 s each on 16 vCPUs (AMD EPYC, Intel Xeon).", "r²SCAN relaxation of the stack in our DFT code, 10 runs (254 atoms): 342 to 1,064 s each on 16 vCPUs (AMD EPYC, Intel Xeon)."]}